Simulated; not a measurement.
{"title": "Ligand swap with a co-reactant, on α-cristobalite SiO₂(101) with 4.9 single silanols per nm²: first WCl₅ binds at O–H and loses Cl as HCl; and in this step SiH₄ swaps H for the grafted group's Cl", "sort": "ligand swap with a co-reactant", "process": "Steps of this sort occur in a co-reactant's half-cycle of atomic layer deposition. These molecules and this surface are one of many combinations that were calculated for comparison, and need not be a working process.", "equation": "O–WCl₄* + SiH₄ → O–WHCl₃* + SiH₃Cl", "notation": "A star marks what is bound to the surface. The atoms before a grafted atom count the surface's hydrogens that its ligands have taken, and it may be bonded to more.", "surface": "α-cristobalite SiO₂(101) with 4.9 single silanols per nm², carrying the product of O–H* + WCl₅ → O–WCl₄* + HCl. Its W atom is bonded to one O and one OH of the face's own", "molecules": ["WCl₅, tungsten pentachloride", "SiH₄, silane"], "series": [{"series": "on α-cristobalite SiO₂(101) with 4.9 single silanols per nm²: first MCl₅ binds at O–H and loses Cl as HCl; and in this step SiH₄ swaps H for the grafted group's Cl", "what_changes": "the central atom M", "here": "W"}, {"series": "on α-cristobalite SiO₂(101) with 4.9 single silanols per nm²: first WCl₅ binds at O–H and loses Cl as HCl; and in this step a molecule swaps H for the grafted group's Cl", "what_changes": "the molecule", "here": "SiH₄"}], "method": {"slab": "The slab was cut from the bulk crystal, with two sheets of tetrahedra. Its lowest layers are held at the bulk's places, and their cut bonds are capped with H. Its top was annealed with the learned potential PET-MAD-S 1.6, and r²SCAN+rVV10 then chose among several forms. The cell has r²SCAN+rVV10's own lattice constants. For this record DFT relaxed all but the 40 held atoms of the slab's 116 (WSi₃₂H₁₅O₆₄Cl₄), in a periodic cell of 12.86 by 12.86 Å at 99° (1.63 nm²) that is 27.5 Å high.", "dft": "Plane-wave PAW DFT in our DFT code, with a cutoff of 540 eV (around which the plane waves fade out), the Γ point alone, Gaussian smearing of 0.01 eV and a dipole correction. Each gas is one molecule in a box, at the same cutoff. Structures were converged on r²SCAN+rVV10's own forces, to 0.03 eV/Å unless a doubt says otherwise, by our optimiser, in which a learned potential only chooses the next point. Each energy is then a single point with a search for lower electronic states, magnetic ones included. The values in HSE06-D3(BJ), rev-vdW-DF2 and RPBE are such single points on r²SCAN+rVV10's structures, and not those methods' own minima or saddles. RPBE has no dispersion term, so can put a state that dispersion binds, as it does a large adsorbed molecule, far too high.", "search": "Paths were searched with the potential PET-MAD (PET-MAD-S 1.6, learned from r²SCAN without spin), with D3(BJ) added. From 4 choices of reacting atoms it relaxed 224 poses with the bonds half made, tried to climb from 36 of them to saddles, and drove the bonds from 20 other starts, and found 23 paths, repeats included. A second learned potential made 170 further searches for saddles and relaxed 200 poses of the adsorbed gas. The path that is given began as the second potential's proposal. 7 of the lowest paths were then tried in DFT. The record gives one that runs downhill from the gas if there is one, and otherwise the lowest, preferring those without side reactions. Each saddle has a negative curvature in DFT, and was followed down on both sides. A lower path, or another reaction altogether, may exist. Any barrier between the gas and the path's start wasn't searched for in DFT.", "clusters": "A value “on a cluster” is the slab's in HSE06-D3(BJ), plus the named method's less HSE06-D3(BJ)'s on H9Cl4O2Si2W, which is cut from each structure around the reacting atoms, with H on its 4 cut bonds. A gas is its own cluster. Those runs are our DFT code's, all-electron and scalar-relativistic, with the functionals in x2c-TZVPPall with added diffuse functions, and with no counterpoise correction. Whatever the cluster leaves out, such as most of a molecule's binding by dispersion, stays the hybrid's. As a test of the cut, the change from r²SCAN+rVV10 to HSE06-D3(BJ) in the barrier differs by 0.00 eV between cluster and slab, or 0% of that value.", "zero_point_terms": "They are harmonic, from the vibrations of 13 atoms at and around the reacting bonds, with all the others held. Each is for r²SCAN+rVV10's own states, and needn't suit a method whose value is between others."}, "known_errors": ["This sort of step hasn't been checked against measurements. Where 17 of our saddles' energies from the gas were set against experiments, mostly for small molecules on silicon and metals, r²SCAN+rVV10 was off by 0.38 eV on average (70% of their mean size), and too low in 16. On the same structures the error was 0.30 eV (55%) in rev-vdW-DF2, 0.28 eV (51%) in RPBE.", "In 97 random steps of this kind, searched with one potential, a second search with twice the tries found a path more than 0.1 eV lower, or one with no barrier, in 16, where barriers averaged 0.9 eV. Three slower ones hadn't ended, and neither search can find a mechanism that wasn't among its routes.", "On our structures, mostly of non-metals, VASP's single points repeated 133 of r²SCAN+rVV10's barriers to 0.008 eV on average (1% of their mean size), and 159 reaction energies to 0.012 eV (1%). A finer k-mesh moved such values by under 0.01 eV on average (under 1%), and by 0.17 eV at most.", "Energies are electronic ones, extrapolated to no smearing, with no zero-point, thermal or entropy terms and no spin–orbit coupling. They hold for this slab and coverage, and the slab's size wasn't varied for this case."], "reacting_bonds": {"site_and_mechanism": "through a ring of four atoms", "bonds_to_form": ["W112–H118", "Si117–Cl114"], "bonds_to_break": ["H118–Si117"], "bonds_free_to_break_or_stay": ["W112–Cl114"]}, "outcome": "One saddle was found on the path.", "values": [{"quantity": "barrier", "definition": "The energy of the saddle less that of the adsorbed complex. The path itself starts 0.17 eV above the latter, and no barrier between those two was calculated.", "eV": {"r²SCAN+rVV10": 0.84, "HSE06-D3(BJ)": 0.74, "rev-vdW-DF2": 0.84, "RPBE": 0.55, "ωB97M-V on a cluster": 0.86}, "agreement": "The slab's 3 methods with dispersion span 0.10 eV, or 12% of r²SCAN+rVV10's value.", "zero_point_term_to_add_eV": {"r²SCAN+rVV10": 0.01}}, {"quantity": "saddle's energy from the gas", "definition": "The energy of the saddle less that of the reactants apart. It's negative where the saddle lies below the gas's level.", "eV": {"r²SCAN+rVV10": 0.54, "HSE06-D3(BJ)": 0.37, "rev-vdW-DF2": 0.56, "RPBE": 0.67, "ωB97M-V on a cluster": 0.51}, "agreement": "The slab's 3 methods with dispersion agree on the sign, and span 0.19 eV, or 35% of r²SCAN+rVV10's value. RPBE, without dispersion, has the same sign as r²SCAN+rVV10.", "zero_point_term_to_add_eV": {"r²SCAN+rVV10": 0.05}}, {"quantity": "reverse barrier", "definition": "The energy of the saddle less that of the path's end.", "eV": {"r²SCAN+rVV10": 0.65, "HSE06-D3(BJ)": 0.7, "rev-vdW-DF2": 0.6, "RPBE": 0.56, "ωB97M-V on a cluster": 0.82}, "agreement": "The slab's 3 methods with dispersion span 0.10 eV, or 15% of r²SCAN+rVV10's value.", "zero_point_term_to_add_eV": {"r²SCAN+rVV10": -0.01}}, {"quantity": "largest rise", "definition": "Each method's own largest rise from one state to a later one, between the reactants and the products, among the states that it calculated. In r²SCAN+rVV10 it's from the adsorbed complex to the saddle.", "eV": {"r²SCAN+rVV10": 0.84, "HSE06-D3(BJ)": 0.74, "rev-vdW-DF2": 0.84, "RPBE": 0.67, "ωB97M-V on a cluster": 0.86}, "agreement": "The slab's 3 methods with dispersion span 0.10 eV, or 12% of r²SCAN+rVV10's value.", "zero_point_term_to_add_eV": {"r²SCAN+rVV10": 0.01}}, {"quantity": "adsorption energy", "definition": "The energy of the adsorbed complex less that of the reactants apart. It's negative where the gas binds, before it reacts. Only places near the reacting sites were searched.", "eV": {"r²SCAN+rVV10": -0.3, "HSE06-D3(BJ)": -0.37, "rev-vdW-DF2": -0.28, "RPBE": 0.12, "ωB97M-V on a cluster": -0.35}, "agreement": "The slab's 3 methods with dispersion agree on the sign, and span 0.09 eV, or 30% of r²SCAN+rVV10's value. RPBE, without dispersion, has the opposite sign to r²SCAN+rVV10.", "zero_point_term_to_add_eV": {"r²SCAN+rVV10": 0.04}}, {"quantity": "reaction energy", "definition": "The energy of the products apart less that of the reactants apart. It's negative where the step releases energy. The surface after was relaxed from this path's end, and may not be in its lowest form.", "eV": {"r²SCAN+rVV10": 0.3, "HSE06-D3(BJ)": 0.08, "rev-vdW-DF2": 0.29, "RPBE": -0.32, "ωB97M-V on a cluster": 0.09}, "agreement": "The slab's 3 methods with dispersion agree on the sign, and span 0.22 eV, or 73% of r²SCAN+rVV10's value. RPBE, without dispersion, has the opposite sign to r²SCAN+rVV10.", "zero_point_term_to_add_eV": {"r²SCAN+rVV10": 0.01}}, {"quantity": "reaction energy to the lowest product found", "definition": "The same equation's energy, to the lowest product of a separate search over sites and conformers, which a learned potential proposed and DFT relaxed. No path to that product was calculated. This case's series take this value. Its route or site, before it relaxed: through a ring of four atoms. In it W112 is bonded to H118, O98, Cl116, Cl114, Cl115 and O104; H118 is bonded to W112. It's the lower of the two in r²SCAN+rVV10, but in HSE06-D3(BJ) and RPBE the product of the plain reaction energy lies lower.", "eV": {"r²SCAN+rVV10": 0.22, "HSE06-D3(BJ)": 0.15, "rev-vdW-DF2": 0.26, "RPBE": 0.02}, "agreement": "The slab's 3 methods with dispersion agree on the sign, and span 0.11 eV, or 50% of r²SCAN+rVV10's value."}, {"quantity": "reaction energy before anything leaves", "definition": "The energy of the path's end less that of the reactants apart.", "eV": {"r²SCAN+rVV10": -0.1, "HSE06-D3(BJ)": -0.33, "rev-vdW-DF2": -0.04, "RPBE": 0.11, "ωB97M-V on a cluster": -0.31}, "agreement": "The slab's 3 methods with dispersion agree on the sign, and span 0.29 eV. RPBE, without dispersion, has the opposite sign to r²SCAN+rVV10.", "zero_point_term_to_add_eV": {"r²SCAN+rVV10": 0.06}}, {"quantity": "desorption energy of what leaves", "definition": "The energy of the products apart less that of the path's end. It includes the surface's relaxation afterwards, and no barrier to it was searched for.", "eV": {"r²SCAN+rVV10": 0.41, "HSE06-D3(BJ)": 0.41, "rev-vdW-DF2": 0.34, "RPBE": -0.42, "ωB97M-V on a cluster": 0.4}, "agreement": "The slab's 3 methods with dispersion agree on the sign, and span 0.07 eV, or 17% of r²SCAN+rVV10's value. RPBE, without dispersion, has the opposite sign to r²SCAN+rVV10.", "zero_point_term_to_add_eV": {"r²SCAN+rVV10": -0.05}}], "rate_constants": {"about": "log₁₀ of rates in s⁻¹ over one saddle at one site, by harmonic transition-state theory. Each takes its method's energies, and r²SCAN+rVV10's quantum vibrations of the atoms that the zero-point terms cover, with those under 50 cm⁻¹ raised to that. The spread is that of the methods with dispersion. It isn't the whole error, since tunnelling, other paths, anharmonic motion and the other atoms' entropy are left out. None is given where a barrier is too low for the theory, or from a molecule that the method binds by under 3kT. They haven't been checked against measurements, and aren't rates of growth or etching.", "tables": [{"of": "From the gas over the saddle. It's for a free site and an ideal gas at 1 Torr, and holds while adsorbed molecules mostly desorb again. None is given where they would mostly fill the site.", "rates": [{"celsius": 100, "log10_per_second": {"r²SCAN+rVV10": -4.9, "HSE06-D3(BJ)": -2.5, "rev-vdW-DF2": -5.2, "RPBE": -6.6, "ωB97M-V on a cluster": -4.5}, "spread_in_decades": 2.7}, {"celsius": 200, "log10_per_second": {"r²SCAN+rVV10": -3.2, "HSE06-D3(BJ)": -1.3, "rev-vdW-DF2": -3.3, "RPBE": -4.5, "ωB97M-V on a cluster": -2.8}, "spread_in_decades": 2.0}, {"celsius": 300, "log10_per_second": {"r²SCAN+rVV10": -2.0, "HSE06-D3(BJ)": -0.4, "rev-vdW-DF2": -2.1, "RPBE": -3.1, "ωB97M-V on a cluster": -1.7}, "spread_in_decades": 1.7}, {"celsius": 400, "log10_per_second": {"r²SCAN+rVV10": -1.1, "HSE06-D3(BJ)": 0.2, "rev-vdW-DF2": -1.3, "RPBE": -2.1, "ωB97M-V on a cluster": -0.9}, "spread_in_decades": 1.5}]}, {"of": "From the adsorbed complex over the saddle. The molecule can desorb instead, so this doesn't rank gases by how readily they react.", "rates": [{"celsius": 100, "log10_per_second": {"r²SCAN+rVV10": 0.7, "HSE06-D3(BJ)": 2.2, "rev-vdW-DF2": 0.8, "RPBE": null, "ωB97M-V on a cluster": 0.5}, "spread_in_decades": 1.7}, {"celsius": 200, "log10_per_second": {"r²SCAN+rVV10": 3.2, "HSE06-D3(BJ)": 4.3, "rev-vdW-DF2": 3.2, "RPBE": null, "ωB97M-V on a cluster": 3.0}, "spread_in_decades": 1.3}, {"celsius": 300, "log10_per_second": {"r²SCAN+rVV10": 4.7, "HSE06-D3(BJ)": 5.6, "rev-vdW-DF2": 4.8, "RPBE": null, "ωB97M-V on a cluster": 4.6}, "spread_in_decades": 1.0}, {"celsius": 400, "log10_per_second": {"r²SCAN+rVV10": 5.8, "HSE06-D3(BJ)": 6.6, "rev-vdW-DF2": 5.9, "RPBE": null, "ωB97M-V on a cluster": 5.7}, "spread_in_decades": 0.9}]}, {"of": "Backwards from the path's end over the saddle. The molecule can desorb instead, so this doesn't rank gases by how readily they react.", "rates": [{"celsius": 100, "log10_per_second": {"r²SCAN+rVV10": 3.4, "HSE06-D3(BJ)": 2.8, "rev-vdW-DF2": 4.0, "RPBE": null, "ωB97M-V on a cluster": 1.1}, "spread_in_decades": 2.9}, {"celsius": 200, "log10_per_second": {"r²SCAN+rVV10": 5.2, "HSE06-D3(BJ)": 4.7, "rev-vdW-DF2": 5.7, "RPBE": null, "ωB97M-V on a cluster": 3.4}, "spread_in_decades": 2.3}, {"celsius": 300, "log10_per_second": {"r²SCAN+rVV10": 6.4, "HSE06-D3(BJ)": 6.0, "rev-vdW-DF2": 6.8, "RPBE": null, "ωB97M-V on a cluster": 4.9}, "spread_in_decades": 1.9}, {"celsius": 400, "log10_per_second": {"r²SCAN+rVV10": 7.2, "HSE06-D3(BJ)": 6.9, "rev-vdW-DF2": 7.6, "RPBE": null, "ωB97M-V on a cluster": 6.0}, "spread_in_decades": 1.6}]}]}, "notes": ["HSE06-D3(BJ)'s values, and those on a cluster that build on them, are less sure, since the program warned of the saddle (dispersion reference change)."], "states": {"about": "All of these are r²SCAN+rVV10's, unless a key names another method. An atom's number is its place in the cell, and a bonded neighbour is any atom within about 1.3 times the sum of the covalent radii, which at a saddle can be a mere contact. Energies count from the surface before the step, with any arriving gas far away. An imaginary wavenumber is from DFT's curvature along a direction that the optimiser's model gave, so its size is a lower limit. Stiff vibrations are the harmonic ones above 1300 cm⁻¹, of the atoms around the reacting bonds alone. Atoms' moments are Hirshfeld's. A slab's gap and edges are those of the whole thin slab at its k-points, surface states and underside included, so they aren't the material's own. Where a molecule has no bound empty level, its LUMO is a state of its box. The dipole is the whole cell's, and is positive where its positive end is on top.", "in_order": [{"state": "the surface before the step", "is": "a minimum", "lengths_Å": {"W112–Cl114": 2.33}, "stiff_vibrations_per_cm": [3472], "bonded_neighbours_Å": {"W112": "O98 1.86, O104 2.32, Cl113 2.25, Cl116 2.28, Cl114 2.33, Cl115 2.36", "Cl114": "W112 2.33"}, "bader_charges_e": {"W112": 2.48, "Cl114": -0.52}, "moments_muB": {"cell": 1.0, "W112": 0.74}, "gap_eV": {"r²SCAN+rVV10": 0.96, "HSE06-D3(BJ)": 2.03}, "band_edges_from_the_vacuum_eV": {"r²SCAN+rVV10": {"highest_filled": -5.93, "lowest_empty": -4.97}, "HSE06-D3(BJ)": {"highest_filled": -6.7, "lowest_empty": -4.67}}, "dipole_e_Å": -0.51}, {"state": "the arriving gas", "is": "a molecule of SiH₄", "lengths_Å": {"H118–Si117": 1.48}, "stiff_vibrations_per_cm": [2237, 2242, 2242, 2244], "bonded_neighbours_Å": {"Si117": "H118 1.48, H120 1.48, H119 1.48, H121 1.48", "H118": "Si117 1.48"}, "bader_charges_e": {"Si117": 2.77, "H118": -0.69}, "homo_lumo_gap_eV": {"r²SCAN+rVV10": 8.81, "HSE06-D3(BJ)": 9.02}}, {"state": "the adsorbed complex", "is": "a minimum off the path, the lowest that was found with the gas whole, which may lie at another site", "energy_eV": -0.3, "lengths_Å": {"H118–Si117": 1.48, "H120–H110": 1.88, "Si117–H110": 2.91}, "stiff_vibrations_per_cm": [2168, 2244, 2255, 2264, 3487], "bonded_neighbours_Å": {"H110": "O106 0.96", "Si117": "H121 1.48, H119 1.48, H118 1.48, H120 1.49", "H118": "Si117 1.48", "H120": "Si117 1.49"}, "bader_charges_e": {"H110": 0.62, "Si117": 2.77, "H118": -0.69, "H120": -0.7, "sum over the atoms from the gas": 0.02}, "moments_muB": {"cell": 1.0, "W112": 0.75}, "gap_eV": {"r²SCAN+rVV10": 0.98, "HSE06-D3(BJ)": 2.05}, "dipole_e_Å": -0.44}, {"state": "the path's start", "is": "a minimum", "energy_eV": -0.12, "lengths_Å": {"W112–H118": 2.12, "Si117–Cl114": 3.33, "H118–Si117": 1.51, "W112–Cl114": 2.31}, "other_bonds_since_the_reactants": "O104–W112 parted"}, {"state": "the saddle", "is": "a saddle", "energy_eV": 0.54, "lengths_Å": {"W112–H118": 1.8, "Si117–Cl114": 2.38, "H118–Si117": 1.7, "W112–Cl114": 2.52}, "angles_deg": {"Si117–H118–W112": 129, "Cl114–W112–H118": 69, "H118–Si117–Cl114": 74, "W112–Cl114–Si117": 80}, "imaginary_wavenumber_per_cm": 202, "stiff_vibrations_per_cm": [1835, 2177, 2230, 2272, 3799], "bonded_neighbours_Å": {"W112": "H118 1.80, O98 1.82, Cl115 2.28, Cl113 2.30, Cl116 2.33, Cl114 2.52", "Cl114": "Si117 2.38, W112 2.52", "Si117": "H120 1.47, H119 1.48, H121 1.49, H118 1.70, Cl114 2.38", "H118": "Si117 1.70, W112 1.80"}, "bader_charges_e": {"W112": 2.36, "Cl114": -0.63, "Si117": 2.78, "H118": -0.55}, "moments_muB": {"cell": 1.0, "W112": 0.75}, "gap_eV": {"r²SCAN+rVV10": 1.26, "HSE06-D3(BJ)": 2.34}, "dipole_e_Å": -0.09, "other_bonds_since_the_reactants": "O104–W112 parted"}, {"state": "the path's end", "is": "a minimum", "energy_eV": -0.1, "lengths_Å": {"W112–H118": 1.7, "Si117–Cl114": 2.09, "H118–Si117": 2.73, "W112–Cl114": 2.84}, "stiff_vibrations_per_cm": [2025, 2264, 2281, 2293, 3771], "bonded_neighbours_Å": {"W112": "H118 1.70, O98 1.84, Cl115 2.27, Cl116 2.31, Cl113 2.31, Cl114 2.84", "Cl114": "Si117 2.09, W112 2.84", "Si117": "H120 1.47, H121 1.47, H119 1.47, Cl114 2.09", "H118": "W112 1.70"}, "bader_charges_e": {"W112": 2.29, "Cl114": -0.73, "Si117": 2.83, "H118": -0.31}, "moments_muB": {"cell": 1.0, "W112": 0.76}, "gap_eV": {"r²SCAN+rVV10": 1.32, "HSE06-D3(BJ)": 2.4}, "dipole_e_Å": 0.01, "other_bonds_since_the_reactants": "O104–W112 parted"}, {"state": "the surface after the step", "is": "a minimum", "lengths_Å": {"W112–H118": 1.68}, "stiff_vibrations_per_cm": [2076, 3772], "bonded_neighbours_Å": {"W112": "H118 1.68, O98 1.79, Cl115 2.28, Cl116 2.30, Cl113 2.31", "H118": "W112 1.68"}, "bader_charges_e": {"W112": 2.26, "H118": -0.25}, "moments_muB": {"cell": 1.0, "W112": 0.76}, "gap_eV": {"r²SCAN+rVV10": 1.27, "HSE06-D3(BJ)": 2.36}, "band_edges_from_the_vacuum_eV": {"r²SCAN+rVV10": {"highest_filled": -5.81, "lowest_empty": -4.54}, "HSE06-D3(BJ)": {"highest_filled": -6.54, "lowest_empty": -4.17}}, "dipole_e_Å": -0.26, "other_bonds_since_the_reactants": "O104–W112 parted"}, {"state": "the leaving gas", "is": "a molecule of SiH₃Cl", "lengths_Å": {"Si117–Cl114": 2.05}, "stiff_vibrations_per_cm": [2248, 2256, 2257], "bonded_neighbours_Å": {"Cl114": "Si117 2.05", "Si117": "H120 1.48, H119 1.48, H121 1.48, Cl114 2.05"}, "bader_charges_e": {"Cl114": -0.79, "Si117": 2.84}, "homo_lumo_gap_eV": {"r²SCAN+rVV10": 7.31, "HSE06-D3(BJ)": 7.87}}]}, "structures": {"about": "Positions in Å of the reacting groups and the atoms that hold them, with the vacuum along +z. The slab is periodic in its plane, so two bonded atoms may be printed a cell apart. The minima and saddles are r²SCAN+rVV10's.", "the path's start": "O98 1.21 11.20 13.77; W112 1.07 10.99 15.54; Cl113 -0.78 12.29 16.04; Cl114 -0.32 9.14 15.59; Cl115 2.40 12.72 16.33; Cl116 2.87 9.57 15.88; Si117 0.45 9.91 18.73; H118 1.01 10.79 17.65; H119 0.98 8.55 18.52; H120 -1.01 9.99 18.67; H121 0.99 10.52 19.97", "the saddle": "O98 1.24 11.20 13.80; W112 1.13 11.11 15.61; Cl113 -0.73 12.37 16.10; Cl114 -0.36 9.14 15.12; Cl115 2.46 12.79 16.40; Cl116 2.89 9.64 16.01; Si117 0.12 8.73 17.42; H118 0.56 10.34 17.14; H119 0.33 7.33 17.01; H120 -1.25 9.03 17.87; H121 1.08 8.92 18.54", "the path's end": "O98 1.23 11.15 13.82; W112 1.19 11.17 15.66; Cl113 -0.75 12.36 16.06; Cl114 -0.40 8.94 14.91; Cl115 2.46 12.89 16.43; Cl116 2.93 9.71 16.06; Si117 -1.44 8.40 16.64; H118 0.54 10.26 16.93; H119 -2.29 7.27 16.23; H120 -2.22 9.58 17.07; H121 -0.44 7.99 17.64"}, "run_times": ["search for the lowest product with the learned potential PET-MAD and D3(BJ), 2 runs (118 to 121 atoms): 259 to 399 s each on 16 vCPUs (AMD EPYC, Intel Xeon).", "first guesses at the step's saddles with the learned potential PET-MAD and D3(BJ), 2 runs (118 to 121 atoms): 503 to 593 s each on 16 vCPUs (AMD EPYC).", "relaxations with a learned potential, and not DFT, 3 runs (116 to 121 atoms): 10 to 32 s each on one shared H100.", "checks of the proposed structures with the learned potential PET-MAD and D3(BJ), 3 runs (118 to 121 atoms): 37 to 429 s each on 8 vCPUs (AMD EPYC, Intel Xeon).", "r²SCAN+rVV10 relaxation in our DFT code, with the learned potential PET-MAD choosing the steps, 15 runs (112 to 121 atoms): 32 to 430 s each on 16 vCPUs (AMD EPYC, Intel Xeon).", "r²SCAN+rVV10 single point in our DFT code, with a search for lower electronic states, 18 runs (112 to 121 atoms): 43 to 350 s each on 16 vCPUs (AMD EPYC, AMD EPYC 9755, Intel Xeon, Intel Xeon 6975P-C).", "r²SCAN+rVV10 relaxation of a molecule in our DFT code, with the learned potential PET-MAD choosing the steps, 3 runs (5 to 6 atoms): 18 to 123 s each on 8 vCPUs (AMD EPYC).", "r²SCAN+rVV10 single point of a molecule in our DFT code, with a search for lower electronic states, 3 runs (5 to 6 atoms): 25 to 49 s each on 8 vCPUs (AMD EPYC, Intel Xeon).", "search for the step's paths with the learned potential PET-MAD and D3(BJ) (121 atoms): 5,618 s on 16 vCPUs (AMD EPYC).", "searches for saddles and their ends with a learned potential, and not DFT, 3 runs (121 atoms): 33 to 272 s each on one shared H100.", "turning groups about their bonds, with no energies: 3 s on 4 vCPUs (AMD EPYC).", "r²SCAN+rVV10 search for saddles and their ends in our DFT code, with the learned potential PET-MAD choosing the steps (121 atoms): 2,659 s on 16 vCPUs (AMD EPYC).", "rev-vdW-DF2 single point in our DFT code, with a search for lower electronic states, 2 runs (116 atoms): 67 to 114 s each on 16 vCPUs (AMD EPYC).", "RPBE single point in our DFT code, with a search for lower electronic states, 2 runs (116 atoms): 56 to 76 s each on 16 vCPUs (AMD EPYC).", "HSE06-D3(BJ) single point in our DFT code, with a search for lower electronic states, 2 runs (116 atoms): 30 s each on one H100.", "rev-vdW-DF2 single point of a molecule in our DFT code, with a search for lower electronic states, 2 runs (5 atoms): 14 to 21 s each on 8 vCPUs (AMD EPYC, Intel Xeon).", "RPBE single point of a molecule in our DFT code, with a search for lower electronic states, 2 runs (5 atoms): 8 to 13 s each on 8 vCPUs (AMD EPYC, Intel Xeon).", "HSE06-D3(BJ) single point of a molecule in our DFT code, with a search for lower electronic states, 2 runs (5 atoms): 15 to 21 s each on 8 vCPUs (AMD EPYC, Intel Xeon).", "rev-vdW-DF2 single points on 4 structures in our DFT code, with a search for lower electronic states (121 atoms): 788 s on 16 vCPUs (Intel Xeon).", "RPBE single points on 4 structures in our DFT code, with a search for lower electronic states (121 atoms): 527 s on 16 vCPUs (Intel Xeon).", "HSE06-D3(BJ) single points on 4 structures in our DFT code, with a search for lower electronic states (121 atoms): 70 s on one H100.", "r²SCAN+rVV10 force constants by finite differences in our DFT code, 5 runs (116 to 121 atoms): 864 to 3,082 s each on 16 vCPUs (AMD EPYC, Intel Xeon).", "r²SCAN+rVV10 force constants by finite differences in our DFT code, 2 runs (5 atoms): 65 to 94 s each on 8 vCPUs (AMD EPYC, Intel Xeon).", "single points of a molecule or a capped cluster in HSE06-D3(BJ), ωB97M-V, r²SCAN+rVV10, in a triple-zeta basis, in our DFT code, 7 runs (5 to 18 atoms): 6 to 230 s each on 8 vCPUs (AMD EPYC, Intel Xeon)."]}